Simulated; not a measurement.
{"formula": "Ni2SeS", "space_group": "Cmm2", "property": "magnetic ground state among collinear orders", "method": {"name": "r²SCAN", "program": "dft", "known_error": "On metals of V to Ni other than oxides and halides in our tests, it told rightly whether a magnet has a net moment or is an antiferromagnet in 82 of 96, made strong magnets' net moments 14% too large on average, and gave moments to 13 of 22 that have no magnetic order. Its competing phases and elements may have used one too. Put on one zero, their energies agreed within 0.13 meV per atom in nine of ten, but about one magnetic run in fifty ended in another state."}, "structure": {"cell": {"a": 7.246, "b": 7.423, "c": 5.175}, "sites": [["Ni", "2a", 0, 0, 0], ["Ni", "2a", 0, 0, 0.4963], ["Ni", "4c", 0.25, 0.25, 0.0201], ["Se", "4d", 0.2665, 0, 0.748], ["S", "4e", 0, 0.2383, 0.2512]], "relaxed_in": "r²SCAN", "starting_structure": "a calculated one from the Open Quantum Materials Database"}, "values": {"magnetic_order": "none", "kind_of_order_is_decided_in_this_method": true, "net_moment_μB_per_formula_unit": 0.0}, "ground_state": {"method": "r²SCAN", "program": "dft", "energy_above_hull_meV_per_atom": 91}, "notes_on_the_results": {"notes": ["Weak moments appear on a coarse mesh of k-points, but the finest leaves only a net 0.11 μB in its cell of 8 atoms, which counts as a trace."]}}